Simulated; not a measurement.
{"formula": "Hf7TiO16", "space_group": "P1", "property": "effective masses", "method": {"name": "r²SCAN without spin–orbit coupling or phonons, as the bare bands' conductivity masses, averaged over each edge's carriers at 300 K", "program": "The DFT code and BoltzTraP2 26.3.1"}, "notes": ["A carrier's mass is the harmonic mean over directions.", "The distance to the next band is the least at one k-point, among the states within 0.1 eV of the edge.", "A density-of-states mass gives the effective density of states at 300 K, and can lie under the conductivity mass where a band isn't parabolic.", "Values are capped at 50 mₑ. A heavier mass is only rough, and the interpolation's noise can make it far too light.", "The calculated cell is nearly 2 copies of a smaller one. That folds the bands, so the next band can be the same one, brought from another wavevector.", "The remaining notes are on the crystal's structure and ground state.", "In a wide-gap oxide of Ti, V, Nb, Ta, Mo or W, the gap in r²SCAN is typically 0 to 15% below the measured edge of absorption, by our tests."], "caution": "Some of these results are doubtful; see the notes after them.", "values": {"electron_mass_mₑ": 21, "electron_masses_by_direction_mₑ": {"at 31° from the normal to the ac plane": 11, "at 26° from a": 26, "at 31° from b": "over 50"}, "electron_density_of_states_mass_mₑ": 18, "effective_density_of_conduction_states_at_300_K_per_cm3": 1.9e+21, "distance_to_the_next_conduction_band_eV": 0.03, "hole_mass_mₑ": 2.2, "hole_masses_by_direction_mₑ": {"at 6° from the normal to the ab plane": 1.2, "at 28° from b": 2.9, "at 29° from a": 6.3}, "hole_density_of_states_mass_mₑ": 2.6, "effective_density_of_valence_states_at_300_K_per_cm3": 1.1e+20, "distance_to_the_next_valence_band_eV": 0.04}, "structure": {"cell": {"a": 7.06, "b": 7.124, "c": 7.235, "alpha": 118.87, "beta": 119.17, "gamma": 90.49}, "sites": [["Hf", "1a", 0, 0, 0], ["Hf", "1a", 0.0075, 0.5163, 0.0634], ["Hf", "1a", 0.0269, 0.5351, 0.5632], ["Hf", "1a", 0.4781, 0.4805, 0.4979], ["Hf", "1a", 0.4913, 0.5043, 0.9958], ["Hf", "1a", 0.5164, 0.0303, 0.5565], ["Hf", "1a", 0.9709, 0.9864, 0.4948], ["Ti", "1a", 0.5167, 0.0335, 0.071], ["O", "1a", 0.0901, 0.3517, 0.2545], ["O", "1a", 0.1578, 0.5201, 0.8902], ["O", "1a", 0.1704, 0.915, 0.8098], ["O", "1a", 0.2937, 0.1664, 0.6597], ["O", "1a", 0.3516, 0.706, 0.3921], ["O", "1a", 0.3646, 0.1249, 0.3001], ["O", "1a", 0.3793, 0.6273, 0.7487], ["O", "1a", 0.4819, 0.3355, 0.1593], ["O", "1a", 0.5891, 0.8594, 0.2433], ["O", "1a", 0.6491, 0.0246, 0.9026], ["O", "1a", 0.6568, 0.4096, 0.7998], ["O", "1a", 0.8001, 0.6686, 0.6678], ["O", "1a", 0.8363, 0.2129, 0.3938], ["O", "1a", 0.8638, 0.6293, 0.3029], ["O", "1a", 0.8755, 0.1294, 0.7555], ["O", "1a", 0.9851, 0.8443, 0.1669]], "relaxed_in": "r²SCAN", "starting_structure": "an ordered model of a disordered alloy, made by putting other elements into a structure from the Materials Project or the Crystallography Open Database and relaxing it with the learned potential PET-OMat"}, "ground_state": {"method": "r²SCAN", "program": "dft", "energy_above_hull_meV_per_atom": 38, "magnetic_order": "none"}, "notes_on_the_results": {"notes": ["Electrons: 11.4 mₑ at 31° from the normal to the ac plane, 26.1 at 26° from a and 58 at 31° from b, with a harmonic mean of 21.0. Their density-of-states mass, with all bands and valleys, is 17.8 mₑ. At the edge's own wavevector, the next band lies 0.11 eV higher. Among the states within 0.1 eV of the edge, that vertical distance falls to about 0.03 eV."], "on_the_method": {"known_error": "We have no test on bands as narrow as its electrons', whose masses depend strongly on the functional, and whose real carriers often hop as small polarons, while in our tests the holes' masses of nine semiconductors were 13% off HSE06's."}}, "run_times": {"this_property": ["r²SCAN single point with band energies, 6 runs (24 atoms, 48 k-points): from 16 s (bands at 1 k-point) to 73 s (bands at 320 k-points) on 16 vCPUs (AMD EPYC), summing to 5.1 min.", "BoltzTraP2, band interpolation and Boltzmann transport (24 atoms, 8 bands, 644 irreducible k-points): 12 s on 4 vCPUs (Intel Xeon).", "Together these used 82 vCPU-minutes."]}}